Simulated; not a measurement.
{"formula": "SrZnHf2N4", "space_group": "Cmcm", "property": "electronic permittivity and Born charges", "method": {"name": "HSE06 perturbation theory, with the ions held, on the structure from r²SCAN", "program": "dft", "known_error": "In our tests of HSE06 on 19 crystals without moments, the electronic permittivity was typically 2% from the measured one, and at worst 35% too low."}, "notes": ["The indices and the reflectance, at normal incidence, hold well below the gap and above the vibrations, and the polarisability is by Clausius and Mossotti's relation. A single permittivity is a mean over directions, and the single index and the reflectance follow from the mean electronic permittivity. The principal indices are listed lowest first, and the birefringence is their spread.", "Tensors have x along a and y in the plane of a and b, and a Born tensor is that of the atom at its site's listed position, with a row for each direction of the field. An element's sites are numbered in the structure's order.", "The structure's stability wasn't tested in HSE06.", "The values leave out spin–orbit coupling."], "caution": "Some of these results are doubtful; see the notes after them.", "values": {"electronic_permittivity": 7.11, "refractive_index": 2.67, "principal_refractive_indices": [2.592, 2.654, 2.751], "birefringence": 0.159, "reflectance_below_the_gap": 0.207, "electronic_polarisability_Å3_per_formula_unit": 16.6, "electronic_permittivity_tensor": [[7.57, 0, 0], [0, 7.04, 0], [0, 0, 6.72]], "born_charges_e": [{"site": "Sr", "mean": 2.51, "tensor": [[2.22, 0, 0], [0, 3.0, 0], [0, 0, 2.32]]}, {"site": "Zn", "mean": 1.45, "tensor": [[1.58, 0, 0], [0, 1.06, 0], [0, 0, 1.71]]}, {"site": "Hf", "mean": 5.31, "tensor": [[5.88, 0, 0], [0, 5.2, 0.4], [0, 0.67, 4.85]]}, {"site": "N1", "mean": -3.98, "tensor": [[-5.24, 0, 0], [0, -4.44, 1.08], [0, 0.67, -2.26]]}, {"site": "N2", "mean": -3.26, "tensor": [[-2.93, 0, 0], [0, -2.67, 0], [0, 0, -4.18]]}, {"site": "N3", "mean": -3.67, "tensor": [[-3.69, 0, 0], [0, -3.67, 0.56], [0, 0.84, -3.65]]}]}, "structure": {"cell": {"a": 3.307, "b": 11.067, "c": 11.354}, "sites": [["Sr", "4c", 0, 0.1017, 0.25], ["Zn", "4c", 0, 0.834, 0.25], ["Hf", "8f", 0, 0.3661, 0.0506], ["N", "4a", 0, 0, 0], ["N", "4c", 0, 0.4301, 0.25], ["N", "8f", 0, 0.2585, 0.6022]], "relaxed_in": "r²SCAN", "starting_structure": "a calculated one from the Alexandria database"}, "ground_state": {"method": "r²SCAN", "program": "dft", "energy_above_hull_meV_per_atom": 0, "magnetic_order": "none"}, "notes_on_the_results": {"notes": ["Those differ slightly, which adds to the error of any difference between the runs, and can by itself fail a check.", "The field's k-mesh was a little too coarse. So HSE06's response is corrected by two thirds of the change that r²SCAN shows from that mesh to a converged one, since HSE06's electronic permittivity changed by about that share in our tests. Uncorrected, the mean electronic permittivity is 6.99.", "Where the gap without exact exchange is narrow or closed, as it is here, HSE06's electronic permittivity can be far off.", "The remaining notes are on the crystal's structure and ground state.", "At its size, the gap in r²SCAN is typically 20 to 40% too narrow, by our tests, and can be under half the real one."]}, "run_times": {"this_property": ["HSE06 single point (16 atoms, 48 k-points): 26 s on 16 vCPUs (AMD EPYC).", "HSE06 DFPT permittivity and Born charges with their ground state (16 atoms, 48 k-points): 15 min on 32 vCPUs (AMD EPYC).", "r²SCAN DFPT permittivity and Born charges with their ground state (16 atoms, 48 k-points): 1.8 min on 16 vCPUs (AMD EPYC).", "r²SCAN DFPT permittivity and Born charges with their ground state (16 atoms, 180 k-points, further k-points of its own for the field's response): 49 s on 16 vCPUs (AMD EPYC).", "Together these used 9.0 vCPU-hours."]}}